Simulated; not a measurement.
{"formula": "CsAgBi2O4", "space_group": "C2/m", "property": "effective masses", "method": {"name": "r²SCAN+rVV10 without spin–orbit coupling or phonons, as the bare bands' conductivity masses, averaged over each edge's carriers at 300 K", "program": "The DFT code and BoltzTraP2 26.3.1", "known_error": "In our tests against HSE06 with spin–orbit coupling, r²SCAN's mean masses were 8% off for the electrons of 12 semiconductors and 13% off for the holes of nine, which were mostly too light."}, "notes": ["A carrier's mass is the harmonic mean over directions.", "The distance to the next band is the least at one k-point, among the states within 0.1 eV of the edge.", "Spin–orbit coupling on its heavy atoms can change the masses markedly.", "Coordinates of k are in the reciprocal axes of the conventional cell.", "The remaining notes are on the crystal's structure and ground state.", "r²SCAN+rVV10 puts Cu's and Ag's filled d levels too high, so such a compound's gap is typically 0.8 to 1.5 eV too narrow, and can close.", "With spin–orbit coupling a gap in r²SCAN+rVV10 is usually too narrow, so it needn't be nearer the real one than the gap without."], "structure": {"cell": {"a": 15.28, "b": 3.526, "c": 6.43, "beta": 101.59}, "sites": [["Cs", "2a", 0, 0, 0], ["Ag", "2d", 0, 0.5, 0.5], ["Bi", "4i", 0.2073, 0, 0.7654], ["O", "4i", 0.1989, 0, 0.0888], ["O", "4i", 0.3921, 0, 0.2576]], "relaxed_in": "r²SCAN+rVV10", "starting_structure": "a calculated one, made by putting other elements into a structure from the Materials Project or the Crystallography Open Database and relaxing it with the learned potential PET-OMat"}, "values": {"electron_mass_mₑ": 0.74, "electron_masses_by_direction_mₑ": {"along b": 0.6, "at 12° from c": 0.71, "at 12° from the normal to the bc plane": 1.1}, "electron_density_of_states_mass_mₑ": 1.2, "effective_density_of_conduction_states_at_300_K_per_cm3": 3.3e+19, "conduction_bottom_at": "near k = (0.44, 0, 0.33)", "distance_to_the_next_conduction_band_eV": 0.35, "hole_mass_mₑ": 1.8, "hole_masses_by_direction_mₑ": {"at 26° from [101]": 0.92, "along b": 2.7, "at 19° from [10−1]": 4.8}, "hole_density_of_states_mass_mₑ": 2.7, "effective_density_of_valence_states_at_300_K_per_cm3": 1.1e+20, "valence_top_at": "zone-boundary point k = (1, 0, 0)", "distance_to_the_next_valence_band_eV": 0.57}, "ground_state": {"method": "r²SCAN+rVV10", "program": "dft", "energy_above_hull_meV_per_atom": 62, "magnetic_order": "none"}, "run_times": {"this_property": ["r²SCAN+rVV10 single point with band energies, 5 runs (8 atoms, 60 k-points): from 4 s (bands at 256 k-points) to 15 s (bands at 320 k-points) on 16 vCPUs, summing to 42 s.", "r²SCAN+rVV10 single point with band energies (8 atoms, 60 k-points, bands at 1 k-point): 11 s on 4 vCPUs (Intel Xeon).", "BoltzTraP2, band interpolation and Boltzmann transport (8 atoms, 4 bands, 605 irreducible k-points): 7 s on 4 vCPUs (AMD EPYC).", "Together these used 12 vCPU-minutes."]}}